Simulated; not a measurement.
{"formula": "Hf5Ga2C3", "space_group": "R-3m", "property": "core-level shift in X-ray photoemission", "of": {"line": "Hf 4f", "reference": "hafnium, in space group 194"}, "method": {"name": "r²SCAN without spin–orbit coupling, with a core electron lifted to the Fermi level on one atom in a supercell of 160 atoms, and the valence electrons relaxed (ΔSCF). Our own script subtracts the reference crystal's result", "program": "VASP 6.6.1", "known_error": "In our tests on 43 lines of metals it missed the measured shifts by 0.3 eV on average, and Pd's and Pt's in intermetallics were about 0.6 too high."}, "notes": ["The sites of Hf are numbered as the structure lists them, and a value without a site is the mean over its atoms.", "A positive shift is a higher binding energy than the reference's. The initial-state part is from the level's depth in the ground state, and the screening part is positive where the hole is screened less well than in the reference. Satellites, vibrations and surfaces are left out.", "The level's depth is from the crystal's own cell, and the screening part from two runs of the supercell with the same settings, with the hole and without. There the hole's atom is a species of its own, and the others may have softer PAW files.", "The reference was calculated at its measured structure."], "values": {"binding_energy_from_the_fermi_level_eV": 14.02, "binding_energy_shift_eV": -0.18, "initial_state_part_eV": -0.54, "screening_part_eV": 0.37, "binding_energy_from_the_fermi_level_by_site_eV": {"Hf1": 14.04, "Hf2": 13.99, "Hf3": 14.04}, "binding_energy_shift_by_site_eV": {"Hf1": -0.16, "Hf2": -0.21, "Hf3": -0.16}, "initial_state_part_by_site_eV": {"Hf1": -0.69, "Hf2": -0.51, "Hf3": -0.51}, "screening_part_by_site_eV": {"Hf1": 0.52, "Hf2": 0.3, "Hf3": 0.35}, "counted_from": "the Fermi level", "reference_counted_from": "the Fermi level"}, "structure": {"cell": {"a": 3.287, "c": 49.672}, "sites": [["Hf", "3a", 0, 0, 0], ["Hf", "6c", 0, 0, 0.1918], ["Hf", "6c", 0, 0, 0.2819], ["Ga", "6c", 0, 0, 0.0967], ["C", "3b", 0, 0, 0.5], ["C", "6c", 0, 0, 0.3613]], "relaxed_in": "r²SCAN", "starting_structure": "a calculated one, made by putting other elements into a structure from the Materials Project or the Crystallography Open Database and relaxing it with the learned potential PET-OMat"}, "ground_state": {"method": "r²SCAN", "program": "our DFT code", "energy_above_hull_meV_per_atom": 9, "magnetic_order": "none"}, "run_times": {"this_property": ["VASP, r²SCAN ground state with its core levels, 2 runs: 29 s (2 atoms, 5,733 k-points) and 5.0 min (10 atoms, 625 k-points) on 16 vCPUs (AMD EPYC).", "VASP, r²SCAN ΔSCF core-level binding energy from a ground state and a core-hole run, 4 runs: from 8.0 min (36 atoms, 48 k-points) to 3.0 h (160 atoms, 16 k-points) on 16 vCPUs (AMD EPYC), summing to 6.4 h.", "Together these used 104 vCPU-hours.", "Its runs, timed or not, include those on its reference."]}}